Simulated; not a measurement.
{"formula": "SrBiO3", "space_group": "R-3", "property": "electric field gradients and quadrupole couplings", "method": {"name": "r²SCAN", "program": "dft", "known_error": "These runs use's own PAW data, which differ from the ground state's."}, "notes": ["Spin–orbit coupling is left out, which can move the gradients at and beside Bi. In our tests it moved some heavy elements' by next to nothing, and Bi's in Bi₂Se₃ by over half."], "caution": "Some of these results are doubtful; see the notes after them.", "values": {"sites": {"Sr": {"Vzz_1e21_V_per_m2": 2.63, "asymmetry": 0.0, "isotope": "87Sr", "quadrupole_coupling_size_MHz": 19.4, "highest_NQR_line_MHz": 3.23}, "Bi": {"Vzz_1e21_V_per_m2": 6.59, "asymmetry": 0.0, "Vzz_axis": "along c", "isotope": "209Bi", "quadrupole_coupling_size_MHz": 67.3, "highest_NQR_line_MHz": 11.2}, "O": {"Vzz_1e21_V_per_m2": 9.62, "asymmetry": 0.27, "isotope": "17O", "quadrupole_coupling_size_MHz": 5.95, "highest_NQR_line_MHz": 1.76}}}, "structure": {"cell": {"a": 6.039, "c": 15.796}, "sites": [["Sr", "6c", 0, 0, 0.1332], ["Bi", "6c", 0, 0, 0.35], ["O", "18f", 0.0301, 0.3002, 0.2584]], "relaxed_in": "r²SCAN", "starting_structure": "a calculated one from the Open Quantum Materials Database"}, "ground_state": {"method": "r²SCAN", "program": "dft", "energy_above_hull_meV_per_atom": 93, "magnetic_order": "none"}, "notes_on_the_results": {"notes": ["The gradients are for atoms at rest. Vzz is the tensor's principal value of largest size. A coupling is the size of eQVzz/h, for the isotope's tabulated quadrupole moment Q (Stone, IAEA, INDC(NDS)-0833, 2021, and for Bi arXiv:2503.19488).", "By Löwdin's projections in the DFT code, Bi's p orbital along the axis of Vzz holds 0.54 electrons, and the two across it 0.55 each on average. These counts move charge from anions to cations, so they compare only between sites with like neighbours, and to about 0.03 electron. In our tests an imbalance of under 0.2 electron followed the gradient poorly.", "At Sr and O, a coarser mesh of k-points may change the gradient by up to a quarter, or by 0.04 × 10²¹ V/m² where it is small.", "The remaining notes are on the crystal's structure and ground state.", "The crystal lies 93 meV per atom above another structure of this formula, a measured one (COD 1008815) in space group P2_1/c.", "The ground state's bands, in r²SCAN, touch or overlap only slightly, and that functional can close a real gap."]}, "run_times": {"this_property": ["r²SCAN single point with electric field gradients (10 atoms, 14×14×14 k-mesh): 98 s on 4 vCPUs (Intel Xeon).", "r²SCAN single point with electric field gradients on a coarser k-mesh as a check (10 atoms, 11×11×11 k-mesh): 33 s on 4 vCPUs (Intel Xeon).", "r²SCAN single point (10 atoms, 8×8×8 k-mesh): 16 s on 4 vCPUs (AMD EPYC).", "Together these used 9.8 vCPU-minutes."]}}